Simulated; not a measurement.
{"material": "amorphous Lu₅₀Ta₅₀ oxide", "nominal_atomic_percent": {"Lu": 16.67, "O": 66.67, "Ta": 16.67}, "how_its_cells_were_made": "The learned potential PET-MAD-S 1.6 cooled 6 melts of about 102 atoms (starting temperature 4200 to 4500 K) at 93 to 99 K/ps, with its pressure corrected to DFT's, to 45% of their starting temperature, and then to 300 K in a few ps. VASP, in r²SCAN+rVV10 without spin, then relaxed each glass's atoms and volume at 0 K. Springs kept the hot anions from pairing. So fast a quench leaves more disorder than a real glass has, and the composition may really crystallise or unmix.", "cell": "Number 1 of 6. One cell's values scatter about the glass's.", "atoms_in_the_cell": {"Lu": 17, "O": 68, "Ta": 17}, "structure": {"method": "A learned potential's quench, last relaxed in r²SCAN+rVV10 by our DFT code.", "cubic_cell_side_angstrom": 11.267, "positions_angstrom": {"Lu": [[1.28, 0.11, 6.35], [10.2, 2.96, 1.43], [1.16, 0.08, 9.9], [9.53, 10.78, 1.47], [4.92, 4.34, 10.78], [8.85, 7.08, 3.28], [2.38, 8.48, 7.4], [3.52, 2.01, 8.22], [8.16, 3.42, 4.09], [6.41, 4.06, 7.71], [5.56, 9.45, 8.92], [10.75, 6.94, 0.28], [3.51, 8.3, 4.04], [10.12, 9.55, 8.01], [5.7, 5.82, 2.97], [3.8, 3.48, 5.07], [2.44, 5.02, 2.17]], "O": [[10.68, 7.95, 9.57], [0.1, 5.39, 10.02], [1.28, 1.35, 8.13], [7.03, 4.95, 9.78], [5.13, 4.82, 6.03], [4.25, 1.48, 4.44], [3.15, 6.88, 5.81], [4.62, 8.3, 7.36], [0.5, 4.48, 1.19], [1.85, 3.7, 3.89], [0.01, 7.81, 6.99], [3.69, 6.63, 2.73], [3.33, 9.05, 9.54], [7.76, 1.76, 8.9], [2.84, 4.24, 0.19], [1.01, 10.03, 8.11], [4.27, 3.97, 2.93], [9.22, 3.68, 10.7], [5.56, 7.35, 4.67], [1.63, 7.18, 0.53], [5.43, 2.02, 6.83], [0.27, 1.51, 2.27], [7.65, 5.46, 3.99], [3.02, 1.21, 10.17], [0.03, 2.04, 5.84], [10.94, 7.45, 3.86], [5.26, 0.23, 1.94], [8.55, 6.75, 10.79], [0.35, 10.82, 0.6], [1.96, 9.36, 2.95], [6.26, 5.17, 1.01], [8.07, 8.58, 8.29], [1.48, 0.55, 4.19], [6.41, 6.3, 7.66], [1.9, 6.85, 8.77], [0.24, 2.25, 10.73], [6.02, 10.93, 7.42], [7.82, 2.82, 6.29], [5.36, 10.99, 10.32], [8.8, 11.24, 6.87], [6.5, 8.01, 10.26], [6.44, 2.49, 3.42], [2.86, 10.41, 0.68], [8.17, 3.54, 1.81], [4.79, 3.57, 8.87], [9.38, 5.76, 1.57], [10.98, 10.24, 2.95], [10.61, 10.18, 5.59], [7.62, 10.13, 0.63], [9.45, 8.44, 1.3], [3.41, 0.06, 6.86], [2.46, 2.89, 6.49], [0.36, 4.98, 7.12], [1.9, 3.66, 8.91], [4.94, 2.38, 0.61], [9.21, 1.29, 0.36], [10.27, 3.28, 3.64], [10.18, 0.1, 9.36], [9.23, 6.04, 8.16], [10.33, 2.84, 8.39], [2.89, 1.29, 1.96], [4.66, 9.96, 4.65], [1.9, 9.25, 5.45], [9.03, 0.59, 3.46], [6.92, 7.58, 2.13], [8.44, 9.07, 4.22], [6.94, 0.3, 5.2], [4.23, 6.39, 10.48]], "Ta": [[7.71, 6.86, 8.96], [11.1, 6.47, 8.26], [0.67, 3.12, 7.41], [1.14, 3.92, 10.66], [2.79, 7.43, 10.34], [4.91, 0.14, 5.69], [4.2, 0.44, 0.25], [0.37, 9.1, 4.24], [7.31, 1.16, 7.12], [9.48, 1.81, 9.82], [7.61, 8.33, 0.58], [8.07, 4.84, 0.43], [4.97, 6.75, 6.27], [0.6, 2.31, 4.0], [8.71, 10.74, 4.87], [4.93, 1.98, 2.55], [1.56, 11.12, 2.08]]}}, "density": {"method": "The volume that VASP's r²SCAN+rVV10 gave after the learned potential's quench.", "known_error": "It was 4% from the measured density (root mean square) in 45 oxide glasses and dense films.", "g_per_cm3": 8.29}, "thermal_conductivity": {"method": "Calculated by the harmonic theory of Allen and Feldman, in r²SCAN+rVV10 without spin, by our plane-wave PAW DFT code. That relaxed the cell's atoms again at its volume, to 0.003 eV/Å, and found its force constants by perturbation theory, at 500 eV and Γ. They were interpolated to 4×4×4 wavevectors, with the long-ranged forces of the Born charges. A mode's diffusivity sums its couplings to the others by the heat flux, and we gave that sum's delta function a Gaussian's standard deviation of 1 meV, which is four spacings of the lower half of the modes. The modes have Bose–Einstein statistics, and the structure is frozen at every temperature. Anharmonicity, the long free paths of sound waves, any electrons' heat and a film's interfaces are left out.", "known_error": "It usually reads low, and it failed its check on films. For about 55 bulk oxide glasses at room temperature, it gave a median 0.8 of the measured value, and 0.65 to 1.1 for eight in ten. About a quarter of those were measured as diffusivities, which we multiplied by our own heat capacities. For 19 oxide and nitride films the median was 0.8 too, but that range was 0.5 to 1.6, and it predicted the changes between one laboratory's films no better than assuming none. In–Zn and In–Ga–Zn oxides read 0.45 to 0.75, and no oxide of Hf or Zr could be checked. Other temperatures are nearly unchecked, and the cold values can be much lower still, as Si₃N₄'s was at 100 K.", "cautions": ["Some of these results are doubtful; see the notes after them."], "at_300_k_w_per_m_k": 0.585, "along_x_y_and_z_at_300_k_w_per_m_k": [0.606, 0.544, 0.604], "by_temperature_w_per_m_k": {"100 K": 0.325, "150 K": 0.421, "200 K": 0.493, "250 K": 0.546, "300 K": 0.585, "400 K": 0.634, "500 K": 0.663, "600 K": 0.68}, "notes_on_the_results": {"cautions": ["In this cell, some interpolated modes away from Γ are imaginary, and are left out."]}}, "dielectric_response": {"method": "Perturbation theory in r²SCAN+rVV10 by our DFT code, on a shifted 2×2×2 mesh, with the ions' part from the harmonic modes at Γ. One soft mode can dominate that part in a cell.", "known_error": "These weren't themselves checked against measurements. In 356 oxide cells both constants were a median 2% above those of a method in VASP, whose static constant erred by about 25% against measured oxides. That one was 1.6 to 1.8 times too high for five of nine films with much La or Zr, and only 0.4 to 0.6 of the four highest measured constants, those of Nb₂O₅, SrTa₂O₆, LaLuO₃ and a bismuth borate.", "electronic_dielectric_constant": 3.91, "static_dielectric_constant": 19.5, "mean_born_charges_e": {"Lu": 3.81, "O": -2.29, "Ta": 5.34}}, "run_times": ["r²SCAN+rVV10 relaxation, perturbation theory with a field and Allen–Feldman sums in our DFT code (102 atoms): 870 s on 16 vCPUs (AMD EPYC)."]}